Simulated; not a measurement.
{"formula": "CoMnP2O7", "space_group": "P1", "property": "band gap and magnetic moments under pressure", "method": {"name": "r²SCAN+U (U = 2.3 eV on Co and 1.7 eV on Mn), from cells of slightly less and more volume with the shape and atoms relaxed, at 0 K", "program": "dft", "known_error": "In our tests of r²SCAN on nine mostly stiff crystals without moments, the gap's dE/d ln V was on average 1.0 eV from the measured one and its dE/dP 7 meV per GPa, though a soft crystal's error per GPa can be many times that, and those tests say nothing of a magnet's slopes."}, "notes": ["The remaining notes are on the crystal's structure and ground state.", "In our tests on oxides, the gap in r²SCAN with a U missed measured ones by 0.5 eV on average, and was about as often too wide as too narrow.", "r²SCAN+U can choose the wrong magnetic order, or give one to a crystal that really has none.", "With a U, an order of the d orbitals can distort a crystal far more than it really does."], "structure": {"cell": {"a": 4.523, "b": 5.331, "c": 5.371, "alpha": 104.15, "beta": 97.62, "gamma": 97.77}, "sites": [["Co", "1a", 0, 0, 0], ["Mn", "1a", 0.0083, 0.3798, 0.6178], ["P", "1a", 0.411, 0.9018, 0.5361], ["P", "1a", 0.5932, 0.4679, 0.1055], ["O", "1a", 0.2167, 0.7808, 0.7037], ["O", "1a", 0.2377, 0.0511, 0.3769], ["O", "1a", 0.2931, 0.315, 0.9415], ["O", "1a", 0.4991, 0.6512, 0.3523], ["O", "1a", 0.7135, 0.0638, 0.6866], ["O", "1a", 0.7689, 0.6305, 0.96], ["O", "1a", 0.7861, 0.2983, 0.2243]], "relaxed_in": "r²SCAN+U (U = 2.3 eV on Co and 1.7 eV on Mn)", "starting_structure": "a calculated one from the Open Quantum Materials Database"}, "values": {"gap_slope_with_pressure_meV_per_GPa": -8.6, "gap_slope_with_log_volume_eV": 1.11, "least_direct_gap_slope_with_log_volume_eV": 1.13, "log_moment_slope_with_log_volume": 0.03, "hydrostatic_bulk_modulus_GPa": 130}, "ground_state": {"method": "r²SCAN+U", "program": "dft", "energy_above_hull_meV_per_atom": 2, "band_gap_eV": 3.24, "magnetic_order": "antiferromagnetic"}, "notes_on_the_results": {"notes": ["With 2% less and more volume (steps of 0.02 in ln V), and the shape and atoms relaxed, in the same magnetic order, the pressure changes by +2.74 and −2.46 GPa, which is a bulk modulus of 130 GPa. Each 1% of volume changes a by 0.32%, b by 0.31% and c by 0.44%, and the angles too.", "The r²SCAN+U gap changes by −25 meV when squeezed and by +20 meV when stretched, so dE/d ln V is 1.11 eV and dE/dP is −8.6 meV per GPa.", "The gap stays direct, so the least direct gap has nearly the same slope.", "The integral of the spin density's size, which is 0.72 μB per atom, changes by −0.06% when squeezed and by +0.06% when stretched, so d ln m/d ln V is 0.03.", "The remaining notes are on the crystal's structure and ground state.", "The crystal's structure is within 0.1 Å of space group C2.", "The crystal's relaxation began in space group C2 with 11 atoms in the primitive cell, and didn't keep that symmetry."]}, "run_times": {"this_property": ["r²SCAN+U relaxation in a fixed cell, 9 runs (22 atoms, 168 k-points, spin-polarised): from 90 s (3 steps) to 2.6 min (6 steps) on 16 vCPUs (AMD EPYC), summing to 20 min.", "r²SCAN+U single point with band energies, 3 runs (22 atoms, 168 k-points, bands at 66 k-points, spin-polarised): 43 to 77 s each on 16 vCPUs (AMD EPYC), summing to 2.9 min.", "Together these used 6.0 vCPU-hours."]}}